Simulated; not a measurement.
{"material": "amorphous Al₅₄Ti₄₆ oxide", "family": "amorphous high-κ oxides", "design": {"base": "Al", "second": "Ti", "second_percent": 46, "third": null, "third_percent": 0, "fourth": null, "fourth_percent": 0, "nitrogen": 0}, "nominal_atomic_percent": {"Al": 19.78, "O": 63.37, "Ti": 16.85}, "method": "One cell of this glass, which learned potentials quenched from the melt and DFT then relaxed. One cell's values scatter about the glass's. Springs kept the hot anions from pairing. So fast a quench leaves more disorder than a real glass has, and the composition may really crystallise or unmix. VASP then calculated the cells in r²SCAN+rVV10 at one k-point, without spin. A cell counts as relaxed if no force is over 0.15 eV/Å. A learned potential proposes how the ions follow a strain or a field, and directions in which it slides are pinned. That can leave one cell's modulus a fifth too high. The moduli are Voigt's averages, an upper bound. Neighbours are counted within 1.32 times the cation's usual distance to its three nearest anions, and their means are over the cations. The mean bond length averages each kind of bond's median. The formation energy is from the elements' crystals and molecules, whose runs had their own cutoff and k-meshes, with no correction. The electrons' responses are plain r²SCAN's. The spectrum is of independent electrons on a finer mesh, with the empty bands raised by HSE06's shift. Tauc's line is fitted where α is 30,000 to 200,000 per cm, and no gap is given where it ends well below the cells' lowest transitions. The index is at 633 nm, from ε∞ in a finite field, with that spectrum's dispersion.", "check_against_measurements": {"summary": "Against measurements on dense films and bulk glasses of oxides and oxynitrides, this method's mean error, and its root-mean-square error in a change, were: density 1% low and 5% (45 cases); Young's modulus 18% low and 21% (29 cases); index 1% high and 3% (34 cases); dielectric constant κ 3% low and 37% (76 cases); Tauc gap 13% low and 23% (31 cases, and 1 with no value). Over amorphous materials of all sorts, they were 1% high and 2% for 50 bond lengths, and 1% high and 13% for 53 coordination numbers. No formation energy or thermal conductivity was compared.", "properties": {"density": {"bar": "met", "least_change_taken_as_resolved": "12%"}, "Young's modulus": {"bar": "missed, with an error in a change of 21% (23% among films), against a bar of 11% and 64% for predicting no change", "least_change_taken_as_resolved": "26%"}, "refractive index": {"bar": "missed, with an error in a change of 4.1% among films, against a bar of 3.5% and 19% for predicting no change", "least_change_taken_as_resolved": "7%"}, "dielectric constant κ": {"bar": "missed, with an error in a change of 37% (45% among films), against a bar of 15% and 90% for predicting no change", "least_change_taken_as_resolved": "57%"}, "Tauc gap": {"bar": "missed, with an error in a change of 23%, against a bar of 9% and 39% for predicting no change", "least_change_taken_as_resolved": "26%"}, "mean bond length": {"bar": "missed, with an error in a change of 2.7% among films, against a bar of 2% and 22% for predicting no change", "least_change_taken_as_resolved": "4%"}, "mean coordination number": {"bar": "missed, with an error in a change of 13% (15% among films), against a bar of 10% and 69% for predicting no change", "least_change_taken_as_resolved": "17%"}}}, "atoms_in_the_cell": {"Al": 20, "O": 64, "Ti": 17}, "density_g_per_cm3": 3.469, "youngs_modulus_gpa": 115.06, "mean_coordination": 4.973, "mean_bond_length_angstrom": 1.858, "formation_energy_ev_per_atom": -3.234, "static_dielectric_constant": 14.91, "refractive_index": 2.019, "tauc_gap_ev": 4.166, "bulk_modulus_gpa": 105.872, "shear_modulus_gpa": 43.621, "electronic_dielectric_constant": 3.906, "hse06_gap_between_levels_at_gamma_ev": 4.09, "failures": [], "structure_from_the_learned_potential": {"cubic_cell_side_angstrom": 10.388, "positions_angstrom": {"Al": [[2.439, 0.939, 6.598], [3.961, 5.837, 10.311], [8.13, 2.446, 8.094], [9.452, 5.27, 9.343], [1.896, 4.101, 8.744], [0.273, 3.058, 6.039], [6.971, 10.086, 6.972], [5.016, 2.17, 6.685], [8.895, 3.203, 0.325], [0.261, 5.976, 4.924], [6.489, 6.503, 3.785], [2.863, 2.336, 4.021], [0.624, 0.721, 3.887], [6.841, 5.451, 0.968], [4.212, 4.97, 5.282], [3.302, 1.294, 9.401], [4.355, 4.286, 2.622], [6.852, 2.659, 2.429], [4.759, 8.956, 9.291], [4.45, 1.054, 1.638]], "O": [[6.484, 1.28, 6.304], [5.81, 7.828, 2.91], [9.809, 7.901, 1.244], [0.128, 5.207, 2.452], [3.659, 1.652, 7.709], [6.336, 2.927, 8.173], [8.994, 6.901, 8.944], [3.569, 5.307, 1.484], [6.627, 5.609, 7.366], [8.895, 2.75, 6.438], [8.107, 9.588, 10.075], [7.809, 2.006, 10.0], [4.414, 6.576, 6.133], [7.684, 8.444, 7.3], [7.619, 5.853, 2.636], [8.06, 9.566, 2.446], [1.432, 1.784, 5.318], [1.72, 7.001, 4.829], [7.051, 7.236, 0.543], [5.935, 10.271, 8.517], [8.535, 2.98, 2.081], [5.296, 5.256, 3.95], [1.024, 0.835, 7.704], [5.537, 9.197, 5.972], [4.688, 3.892, 6.538], [4.936, 10.302, 3.063], [2.067, 2.535, 9.769], [3.127, 4.097, 4.227], [9.582, 1.8, 4.111], [9.605, 7.123, 4.006], [4.044, 2.457, 2.624], [2.765, 0.51, 0.897], [0.219, 0.254, 2.151], [6.008, 4.03, 1.765], [7.308, 7.171, 5.183], [0.077, 4.238, 4.704], [10.172, 8.873, 7.124], [0.178, 3.168, 0.914], [2.156, 7.189, 7.559], [3.6, 8.32, 4.224], [10.322, 0.624, 10.218], [8.167, 10.033, 5.373], [6.899, 2.525, 4.148], [1.983, 8.346, 1.825], [5.684, 5.314, 9.96], [1.351, 3.73, 7.169], [10.039, 6.495, 6.494], [4.777, 1.706, 10.283], [3.272, 9.888, 9.123], [6.39, 1.146, 1.629], [0.218, 9.402, 4.529], [5.414, 9.565, 0.478], [3.527, 4.831, 8.886], [2.383, 0.079, 3.698], [2.879, 9.61, 6.247], [3.951, 1.45, 5.283], [9.205, 3.611, 8.897], [0.796, 8.687, 9.432], [5.75, 7.712, 8.577], [1.38, 2.322, 2.858], [8.515, 0.658, 7.861], [3.59, 7.607, 10.083], [8.521, 5.006, 0.435], [0.781, 5.528, 9.156]], "Ti": [[1.884, 8.688, 3.561], [0.411, 7.218, 8.012], [6.265, 7.282, 6.706], [9.352, 9.641, 1.198], [8.028, 1.641, 5.148], [6.419, 0.846, 10.051], [2.288, 8.879, 0.074], [2.944, 7.733, 6.058], [1.139, 1.595, 0.886], [10.21, 3.406, 2.897], [7.536, 7.958, 9.391], [10.145, 10.3, 8.426], [9.171, 8.511, 5.517], [4.326, 9.941, 4.792], [6.27, 9.286, 2.123], [9.312, 6.497, 2.284], [5.468, 4.536, 8.247]]}}, "structure_relaxed_by_dft": {"cubic_cell_side_angstrom": 10.44, "positions_angstrom": {"Al": [[2.382, 0.885, 6.628], [3.939, 5.892, 10.37], [8.17, 2.362, 7.965], [9.469, 5.097, 9.329], [1.917, 4.053, 8.791], [0.311, 3.083, 6.058], [6.993, 10.203, 7.007], [4.967, 2.111, 6.564], [8.874, 3.084, 0.335], [0.319, 5.937, 5.03], [6.461, 6.676, 3.745], [2.817, 2.501, 4.086], [0.605, 0.722, 3.89], [6.903, 5.51, 0.945], [4.34, 4.998, 5.403], [3.258, 1.307, 9.386], [4.348, 4.447, 2.665], [6.817, 2.774, 2.481], [4.872, 9.056, 9.342], [4.35, 1.286, 1.651]], "O": [[6.658, 1.541, 6.591], [5.927, 8.059, 2.854], [9.895, 8.054, 1.531], [0.031, 5.243, 2.425], [3.665, 1.614, 7.678], [6.515, 2.929, 8.687], [9.059, 6.739, 8.893], [3.525, 5.408, 1.507], [6.692, 5.584, 7.517], [8.998, 2.772, 6.4], [8.67, 9.339, 9.834], [8.02, 1.623, 10.299], [4.488, 6.629, 6.196], [7.686, 8.514, 7.248], [7.628, 6.002, 2.614], [8.037, 9.933, 2.233], [1.406, 1.76, 5.345], [1.7, 7.049, 4.885], [7.191, 7.242, 0.422], [6.019, 10.399, 8.575], [8.502, 3.083, 2.146], [5.296, 5.395, 3.981], [1.039, 0.649, 7.751], [5.559, 9.573, 5.906], [4.892, 3.867, 6.629], [4.793, 0.036, 2.99], [2.019, 2.52, 9.785], [3.141, 4.214, 4.414], [9.597, 1.812, 4.08], [9.621, 7.084, 4.228], [3.973, 2.652, 2.678], [2.784, 0.572, 0.939], [0.204, 0.326, 2.144], [6.002, 4.169, 1.825], [7.244, 7.265, 5.195], [0.147, 4.218, 4.68], [10.184, 8.719, 7.121], [0.106, 3.095, 0.94], [2.222, 7.143, 7.581], [3.611, 8.33, 4.222], [0.13, 0.489, 10.228], [8.136, 10.18, 5.377], [6.811, 2.422, 4.175], [2.044, 8.411, 1.817], [5.658, 5.404, 10.052], [1.429, 3.646, 7.205], [10.267, 6.126, 6.681], [4.636, 1.885, 10.322], [3.344, 9.955, 9.211], [6.213, 1.365, 1.613], [0.099, 9.472, 4.522], [5.621, 9.718, 0.398], [3.555, 4.802, 8.964], [2.306, 10.428, 3.735], [2.87, 9.631, 6.24], [3.934, 1.491, 5.219], [9.242, 3.397, 8.944], [0.895, 8.543, 9.461], [5.779, 7.804, 8.542], [1.385, 2.353, 2.909], [8.629, 0.606, 7.857], [3.689, 7.677, 10.141], [8.42, 4.846, 0.292], [0.771, 5.401, 9.248]], "Ti": [[1.871, 8.674, 3.56], [0.461, 7.062, 8.073], [6.299, 7.211, 6.796], [9.434, 9.758, 1.125], [8.087, 1.656, 5.117], [6.321, 1.13, 10.044], [2.331, 8.899, 0.049], [2.956, 7.763, 6.095], [1.156, 1.567, 0.899], [10.224, 3.426, 2.874], [7.699, 7.901, 9.322], [10.167, 10.182, 8.482], [9.153, 8.622, 5.542], [4.264, 10.007, 4.722], [6.241, 9.608, 2.123], [9.355, 6.613, 2.457], [5.535, 4.471, 8.443]]}}, "run_times": ["melt and quench on the learned potential PET-MAD-S 1.6 (with VASP's single points, to correct its pressure), 6 runs (101 atoms): 3,215 to 3,490 s each on 4 vCPUs (Intel Xeon).", "r²SCAN+rVV10 relaxation in VASP, 6 runs (101 atoms): 420 to 5,293 s each on 16 vCPUs (AMD EPYC, Intel Xeon).", "r²SCAN response to a field in VASP, 4 runs (101 atoms): 870 to 1,625 s each on 16 vCPUs (AMD EPYC, Intel Xeon).", "r²SCAN+rVV10 force constants in VASP, 4 runs (101 atoms): 547 to 1,170 s each on 16 vCPUs (AMD EPYC, Intel Xeon).", "r²SCAN+rVV10 elastic constants in VASP, 6 runs (101 atoms): 766 to 2,235 s each on 16 vCPUs (AMD EPYC, Intel Xeon).", "HSE06 levels in VASP, 4 runs (101 atoms): 155 to 399 s each on 16 vCPUs (AMD EPYC, Intel Xeon).", "r²SCAN optical spectrum in VASP, 4 runs (101 atoms): 462 to 863 s each on 16 vCPUs (AMD EPYC, Intel Xeon)."]}